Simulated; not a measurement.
{"formula": "Sc4Au3Al", "space_group": "R-3m", "property": "Bader charges", "method": {"name": "r²SCAN, with Bader's analysis of the density", "program": "our DFT code", "known_error": "In our tests on over 100 crystals, our DFT code's and VASP's mean charges of an element differed by 0.01 e in the median, and by about 0.3 e at most, in perchlorates, where our DFT code's match a calculation with all the electrons."}, "notes": ["Sites are numbered by element in the order of the structure's list, and are given only where an element's atoms differ by 0.05 e or more.", "A Bader charge is not an oxidation state: in a salt it's usually smaller, and in an alloy it also counts how the atoms share the space.", "Our own script averages the atoms' charges, and gives any maximum of the density on a bond between two like atoms of a non-metal or metalloid to those atoms.", "Electrons between the atoms, as in an electride, count as an atom's unless the density has a maximum there.", "The values leave out spin–orbit coupling."], "structure": {"cell": {"a": 4.77, "c": 23.688}, "sites": [["Sc", "6c", 0, 0, 0.1205], ["Sc", "6c", 0, 0, 0.3732], ["Au", "3a", 0, 0, 0], ["Au", "6c", 0, 0, 0.2379], ["Al", "3b", 0, 0, 0.5]], "relaxed_in": "r²SCAN", "starting_structure": "a calculated one from the Alexandria database"}, "values": {"mean_charges_e": {"Sc": 1.58, "Au": -1.95, "Al": -0.49}, "charges_of_unlike_sites_e": {"Au1": -1.89, "Au2": -1.98}, "mean_basin_volumes_Å3": {"Sc": 11.3, "Au": 29.7, "Al": 21.1}}, "ground_state": {"method": "r²SCAN", "program": "our DFT code", "energy_above_hull_meV_per_atom": 25, "magnetic_order": "none"}, "run_times": {"this_property": ["Our DFT code, r²SCAN single point with Bader charges (8 atoms, 784 k-points): 25 s on 4 vCPUs (AMD EPYC)."]}}